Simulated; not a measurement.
{"formula": "MgCdTeSe", "space_group": "I2_12_12_1", "property": "Seebeck coefficient against doping and temperature", "of": {"carriers": "electrons"}, "method": {"name": "Boltzmann equation at a constant relaxation time, on r²SCAN's bands with spin–orbit coupling and without rVV10", "program": "The DFT code and BoltzTraP2 26.3.1", "known_error": "In our only tests with gaps over 1 eV in r²SCAN, on three oxides and TiCoSb, whose gaps reach 2.2 eV, it fell short of all 14 measured coefficients, typically by a third."}, "notes": ["BoltzTraP2 interpolated the bands from 173 k-points that symmetry leaves distinct, and misses further points near the edges by about 1 meV.", "Each mass is that of one parabolic band with as many electrons and the same conductivity or Seebeck coefficient.", "The values without an axis are for grains of all orientations side by side.", "While one sign of carrier conducts, the coefficient depends on how the relaxation time changes with energy, and not on its length. The second set of values has scattering in proportion to the density of states, which in doped crystals missed measurements by more, nearly always falling short, and sometimes had the wrong sign.", "The highest power factor is sought among the dopings of 10¹⁷ to 10²¹ per cm³ that give the coefficient the carriers' own sign, and leave the Fermi level within 0.5 eV of the gap.", "Doping only moves the Fermi level in the static crystal's bands, which is crude at 10²¹ per cm³. Phonon drag and polarons are left out, and whether the crystal can be so doped or so heated isn't calculated.", "The remaining notes are on the crystal's structure and ground state.", "The gap in r²SCAN+rVV10 is typically 20 to 30% too narrow, by our tests.", "With spin–orbit coupling a gap in r²SCAN+rVV10 is usually too narrow, so it needn't be nearer the real one than the gap without."], "caution": "Some of these results are doubtful; see the notes after them.", "values": {"net_doping_per_cm3": [1e+18, 1e+19, 1e+20, 1e+21], "seebeck_coefficient_microvolt_per_K": {"300 K": [-274, -107, -29, null], "600 K": [-365, -180, -58, null], "900 K": [-421, -231, -85, null]}, "seebeck_coefficient_with_scattering_by_density_of_states_microvolt_per_K": {"300 K": [-223, -70, -10, null], "600 K": [-309, -129, -21, null], "900 K": [-361, -173, -36, null]}, "seebeck_coefficient_by_axis_microvolt_per_K": {"a": {"300 K": [-274, -107, -29, null], "600 K": [-365, -180, -58, null], "900 K": [-422, -231, -86, null]}, "b": {"300 K": [-274, -107, -29, null], "600 K": [-365, -180, -58, null], "900 K": [-421, -231, -86, null]}, "c": {"300 K": [-274, -107, -29, null], "600 K": [-365, -180, -57, null], "900 K": [-421, -231, -85, null]}}, "conductivity_over_relaxation_time_1e18_per_ohm_m_s": {"300 K": [0.15, 1.4, 11, null], "600 K": [0.14, 1.3, 11, null], "900 K": [0.13, 1.3, 10, null]}, "conductivity_over_relaxation_time_by_axis_1e18_per_ohm_m_s": {"a": {"300 K": [0.15, 1.4, 11, null], "600 K": [0.14, 1.3, 10, null], "900 K": [0.13, 1.2, 10, null]}, "b": {"300 K": [0.14, 1.4, 10, null], "600 K": [0.13, 1.3, 10, null], "900 K": [0.12, 1.2, 9.8, null]}, "c": {"300 K": [0.16, 1.5, 11, null], "600 K": [0.15, 1.4, 11, null], "900 K": [0.14, 1.3, 11, null]}}, "undoped_seebeck_coefficient_microvolt_per_K": {"900 K": -630}, "undoped_seebeck_coefficient_with_scattering_by_density_of_states_microvolt_per_K": {"900 K": -919}, "undoped_seebeck_coefficient_by_axis_microvolt_per_K": {"a": {"900 K": -583}, "b": {"900 K": -574}, "c": {"900 K": -731}}, "undoped_conductivity_over_relaxation_time_1e18_per_ohm_m_s": {"900 K": 0.00017}, "undoped_conductivity_over_relaxation_time_by_axis_1e18_per_ohm_m_s": {"a": {"900 K": 0.00018}, "b": {"900 K": 0.00017}, "c": {"900 K": 0.00017}}, "undoped_carriers_of_each_sign_per_cm3": {"900 K": 1100000000000000.0}, "fermi_level_above_the_conduction_band_bottom_eV": {"300 K": [-0.01, 0.09, 0.36, null], "600 K": [-0.09, 0.06, 0.35, null], "900 K": [-0.18, 0.01, 0.34, null]}, "conductivity_mass_in_electron_masses": {"300 K": [0.19, 0.2, 0.26, null], "600 K": [0.2, 0.21, 0.27, null], "900 K": [0.22, 0.22, 0.28, null]}, "seebeck_mass_in_electron_masses": {"300 K": [0.18, 0.18, 0.21, null], "600 K": [0.18, 0.19, 0.21, null], "900 K": [0.19, 0.19, 0.22, null]}, "highest_power_factor_over_relaxation_time_1e10_W_per_m_K2_s": {"300 K": 1.7, "600 K": 4.6, "900 K": 8.2}, "doping_at_that_power_factor_per_cm3": {"300 K": 7e+18, "600 K": 2e+19, "900 K": 4e+19}, "seebeck_coefficient_at_that_power_factor_microvolt_per_K": {"300 K": -133, "600 K": -133, "900 K": -136}, "gap_of_these_bands_eV": 1.63}, "structure": {"cell": {"a": 6.252, "b": 6.256, "c": 12.446}, "sites": [["Mg", "4c", 0, 0.25, 0.1389], ["Cd", "4c", 0, 0.25, 0.631], ["Te", "4b", 0.25, 0.0126, 0], ["Se", "4a", 0.757, 0, 0.25]], "relaxed_in": "r²SCAN+rVV10", "starting_structure": "a calculated one from the Open Quantum Materials Database"}, "ground_state": {"method": "r²SCAN+rVV10", "program": "dft", "energy_above_hull_meV_per_atom": 83, "magnetic_order": "none"}, "notes_on_the_results": {"notes": ["The bands have a gap of 1.63 eV, against a gap of 1.85 eV without spin–orbit coupling.", "Within 0.3 eV of their bottom, the conduction bands have minima at Γ (one valley).", "The undoped values hang on the gap, and the coefficient above all on the assumption that electrons and holes have the same relaxation time. At 900 K they hold only for a perfect crystal, since a real one's defects can outnumber so few carriers. At 900 K the coefficient can be tens of μV/K off, since the sums count no state over 18 kT from the Fermi level. At 300 and 600 K the gap is too wide for the sums to give them.", "A null Seebeck coefficient at one doping is where the Fermi level would lie over 0.5 eV beyond the gap, which wasn't calculated."]}, "run_times": {"this_property": ["r²SCAN single point, 2 runs (8 atoms): 11 s (36 k-points) and 20 s (147 k-points) on 4 vCPUs (AMD EPYC).", "r²SCAN single point with band energies, 2 runs (8 atoms, 36 k-points): 17 s (bands at 4 k-points) and 35 s (bands at 76 k-points) on 4 vCPUs (AMD EPYC).", "r²SCAN+SOC single point with band energies, 3 runs (8 atoms, 36 k-points): from 26 s (bands at 32 k-points) to 44 s (bands at 104 k-points) on 16 vCPUs (Intel Xeon), summing to 99 s.", "r²SCAN+SOC single point with band energies (8 atoms, 36 k-points, bands at 5 k-points): 31 s on 4 vCPUs (Intel Xeon).", "BoltzTraP2, band interpolation and Boltzmann transport (8 atoms, 10 bands, 173 irreducible k-points): 13 s on 4 vCPUs (AMD EPYC).", "BoltzTraP2, band interpolation and search for valleys (8 atoms, 10 bands, 173 irreducible k-points): 10 s on 4 vCPUs (AMD EPYC).", "Together these used 36 vCPU-minutes."]}}